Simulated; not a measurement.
{"formula": "YScSb2", "space_group": "P4/mmm", "property": "optical response and colour of a metal", "method": {"name": "r²SCAN+rVV10", "program": "dft", "known_error": "In our tests on 21 metals, its reflectance near 633 nm missed the measured one by 4 percentage points in the median, but by 19 to 28 in copper, TiN and AuAl₂, and in an earlier test by 38 in VN."}, "notes": ["The spectrum is that of independent particles, without local fields or spin–orbit coupling. The free electrons' damping isn't calculated, but taken as 0.1 eV. The transitions between bands are smeared by 0.1 eV, and their lifetimes, which would smooth peaks and dips, are left out.", "A reflectance is a flat surface's at normal incidence, and the colour is that of its mirror reflection in daylight. They and ε are means over polarisations. The film is free-standing and has that mean ε, and the sunlight is AM1.5G. The sphere is far smaller than the wavelength, and a value for a range is a mean over photon energy.", "The lowest plasmon is taken as the first energy at which ε₁ rises through zero with an ε₂ under 2, or under 5 if that zero is sharp. The strongest peak of energy loss can lie far higher. Over 8 eV ε₁ often grazes zero, so the plasmon can be many eV wide, and another zero could have counted. Its energy hasn't been tested against measurement."], "caution": "The crystal's structure or ground state is in some doubt; see the notes after the results.", "values": {"unscreened_plasma_energy_of_free_electrons_eV": 2.3, "least_unscreened_plasma_energy_over_polarisations_eV": 2.24, "polarisation_of_plasmon_and_onset": "none, as they are those of the mean ε", "lowest_plasmon_eV": 15.24, "interband_onset_eV": null, "reflectance_percent": {"450 nm": 42, "550 nm": 42, "633 nm": 42, "650 nm": 43}, "permittivity_at_633_nm": {"ε1": 7.6, "ε2": 14}, "interband_ε2": {"0.5 eV": 3.6, "0.75 eV": 1.7, "1 eV": 14, "1.25 eV": 17, "1.5 eV": 16, "2 eV": 14, "3 eV": 12, "5 eV": 8.8}, "colour_CIELAB": {"L*": 71, "a*": 0, "b*": 1, "C*": 1}, "sunlight_absorbed_by_an_opaque_piece_percent": 57, "daylight_through_a_10_nm_film_percent": 31, "width_of_hyperbolic_range_eV": 0.0, "absorption_of_a_small_sphere_in_water_um2_per_um3": {"400 to 700 nm": 13, "700 to 1350 nm": 4.5}, "mean_interband_ε2_from_800_to_2500_nm": 11}, "structure": {"cell": {"a": 4.269, "c": 6.035}, "sites": [["Y", "1a", 0, 0, 0], ["Sc", "1d", 0.5, 0.5, 0.5], ["Sb", "1b", 0, 0, 0.5], ["Sb", "1c", 0.5, 0.5, 0]], "relaxed_in": "r²SCAN+rVV10", "starting_structure": "a calculated one from the Alexandria database"}, "ground_state": {"method": "r²SCAN+rVV10", "program": "dft", "energy_above_hull_meV_per_atom": 39, "magnetic_order": "none"}, "notes_on_the_results": {"notes": ["The free electrons' plasma energy is 2.30 eV (2.2 across c and 2.4 along c). The mean ε₁ first rises through zero at 0.57 eV, but with an ε₂ of 5.0 that is too damped to count as a plasmon. With such a loss a zero counts only if its width is under a fifth of its energy, and this one's width is 0.12 eV, which depends on the assumed damping. The lowest zero that is sharp, or has little loss, is the plasmon at 15.24 eV. By axis, the lowest plasmons are: 0.57 eV across c and none under 8 eV (a zero at 0.57 eV is too damped) along c.", "Up to 8 eV, the mean ε₂ of the transitions between bands has local peaks of 17 at 1.3 eV and 7.0 at 7.0 eV. It is already over 1 at 0.3 eV, the lowest energy that is looked at, so no onset is given. A clear window, in which it stays under 1 just above the plasmon, is looked for only where the plasmon lies under 5 eV.", "Between 0.5 and 5 eV, a small sphere of it in water absorbs with its most prominent peak at 0.55 eV, where its cross-section for each volume is 9.6 μm² per μm³ and ε is −2.0 + 5.5i for the polarisation that absorbs most. By 5 eV that cross-section has risen further, to 57. The sphere's plasmon needs ε₁ near −3.5 and a small ε₂.", "From 4.59 eV to 4.85 eV, ε₁ is negative for one polarisation and positive for another. But to count as hyperbolic it has to be larger in size than ε₂ in both, and no such range is 0.05 eV wide. Within that stretch it comes nearest at 4.76 eV, where ε is 0.25 + 9.1i across c and −3.9 + 11i along c.", "The remaining notes are on the crystal's structure and ground state.", "Another structure of this formula, one from Alexandria in space group R-3m, lies 29 meV per atom below the crystal."]}, "run_times": {"this_property": ["r²SCAN+rVV10 single point with independent-particle optics (4 atoms, 490 k-points, 245-point k-mesh for the optics, 69 bands, k·p interpolation between the k-points): 30 s on 4 vCPUs (Intel Xeon)."]}}